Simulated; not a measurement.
{"material": "amorphous Al₀.₈Sn₀.₂O₁.₆ on 4H-SiC", "family": "amorphous insulators on GaN and silicon carbide", "design": {"channel": "4H-SiC", "host": "Al", "guest": "Sn", "share": 0.2, "nitrogen": 0}, "what": "one periodic stack of amorphous Al₀.₈Sn₀.₂O₁.₆ and 4H-SiC(0001), with two interfaces", "formula": "Al36Sn9C120H24O84Si120", "method": "Quenched from the melt with the learned potential PET-MAD, and partly relaxed in r²SCAN with the channel's inner planes held. The barriers use this stack's line-up, HSE06 edges for the channel, and dielectric-dependent PBE0 edges for the vibrating glass. The channel is two mirrored halves, whose backs are capped with hydrogen and face each other across a gap.", "check_against_measurements": {"summary": "Barriers for holes were compared with 18 photoemission values from three groups, mostly of simple oxides on GaN. A change of insulator within one group's values was 0.63 eV off, against 1.03 eV for predicting no change, but among the metal oxides alone it was hardly better than predicting no change. Barriers for electrons failed the same check (1.6 eV off, no better than no change), and oxynitrides, the interface's own dipole and the other properties are unchecked.", "properties": {"barrier for holes": {"bar": "missed, with an error in a change of 0.63 eV, where 0.5 was allowed and predicting no change gives 1.03", "least_change_taken_as_resolved": "0.65 eV"}}, "failed": {"barrier for electrons": "an error in a change of 1.63 eV, against a bar of 0.50 and 1.60 for predicting no change"}}, "known_limit": "Against 12 measured cases on GaN and SiC, ten of this method's conduction edges were within about 0.8 eV, as often high as low. MgO's was about 3 eV too low, and that of an oxide of Al and Ti 1.5 eV too high. So a change in the barrier for electrons between insulators was no better than predicting none.", "caveats": ["By our own rule, a cell is partly crystallised if its cations' strongest Bragg peak is over half a perfect crystal's. Glassy ones have 0.15 to 0.4 of it, and some lie between.", "The hybrid's gaps of these glasses can miss those of real films by about 2 eV either way. Silica's is 9.9 eV against a measured 8.9 (Afanas'ev and Stesmans, 2000), and MgO's barriers on GaN are 2.3 eV for holes and 0.1 for electrons, against a measured 1.2 and 2.8 (Supardan and colleagues, 2019)."], "against_photoemission": "This very pair wasn't compared. In the check's Al₂O₃ on 4H-SiC, the insulator's conduction edge over the channel's valence edge is 0.82 eV below one group's measured value, and the barrier for holes is 0.71 eV above one group's measured value. This design may miss by another amount.", "quench_ps": 13.8, "partly_crystallised": false, "strongest_bragg_peak_of_the_cations": 0.213, "barriers_ev": {"electrons": null, "holes": null}, "r2scan_gap_at_one_k_point_ev": 0.0, "largest_force_left_ev_angstrom": 0.064, "structure_from_learned_potential": {"lattice_angstrom": [[9.228, 5.328, 0.0], [-9.228, 5.328, 0.0], [0.0, 0.0, 44.925]], "sites_fractional": [["Si", 0.002, 0.4978, 0.6123], ["Si", 0.1649, 0.8308, 0.6094], ["Si", 0.9976, 0.0021, 0.6107], ["Si", 0.1642, 0.3304, 0.6118], ["Si", 0.3348, 0.6689, 0.6095], ["Si", 0.3316, 0.1642, 0.6092], ["Si", 0.5036, 0.496, 0.6116], ["Si", 0.6679, 0.8293, 0.6111], ["Si", 0.4989, 0.9939, 0.6095], ["Si", 0.6621, 0.326, 0.6109], ["Si", 0.8335, 0.6644, 0.611], ["Si", 0.832, 0.1624, 0.6099], ["C", 0.1649, 0.6642, 0.5957], ["C", 0.3326, 0.9961, 0.5958], ["C", 0.1653, 0.1664, 0.596], ["C", 0.3342, 0.498, 0.5979], ["C", 0.5025, 0.8312, 0.5954], ["C", 0.5, 0.3304, 0.5957], ["C", 0.6676, 0.6632, 0.5963], ["C", 0.8312, 0.9976, 0.5955], ["C", 0.6653, 0.1628, 0.5958], ["C", 0.8329, 0.4962, 0.5978], ["C", 0.9988, 0.8334, 0.5967], ["C", 0.9989, 0.3314, 0.5966], ["Si", 0.1659, 0.6658, 0.5541], ["Si", 0.3331, 0.9991, 0.554], ["Si", 0.1661, 0.167, 0.5543], ["Si", 0.3335, 0.4993, 0.555], ["Si", 0.5009, 0.8331, 0.554], ["Si", 0.5003, 0.3333, 0.5541], ["Si", 0.6668, 0.666, 0.5545], ["Si", 0.8328, 0.9996, 0.5541], ["Si", 0.6665, 0.1661, 0.5541], ["Si", 0.8333, 0.4992, 0.555], ["Si", 0.9995, 0.8334, 0.5544], ["Si", 0.9998, 0.3332, 0.5546], ["C", 0.1667, 0.5, 0.5401], ["C", 0.3333, 0.8333, 0.5401], ["C", 0.1667, 1.0, 0.5401], ["C", 0.3333, 0.3333, 0.5401], ["C", 0.5, 0.6667, 0.5401], ["C", 0.5, 0.1667, 0.5401], ["C", 0.6667, 0.5, 0.5401], ["C", 0.8333, 0.8333, 0.5401], ["C", 0.6667, 1.0, 0.5401], ["C", 0.8333, 0.3333, 0.5401], ["C", 0.0, 0.6667, 0.5401], ["C", 0.0, 0.1667, 0.5401], ["Si", 0.1667, 0.5, 0.4979], ["Si", 0.3333, 0.8333, 0.4979], ["Si", 0.1667, 1.0, 0.4979], ["Si", 0.3333, 0.3333, 0.4979], ["Si", 0.5, 0.6667, 0.4979], ["Si", 0.5, 0.1667, 0.4979], ["Si", 0.6667, 0.5, 0.4979], ["Si", 0.8333, 0.8333, 0.4979], ["Si", 0.6667, 1.0, 0.4979], ["Si", 0.8333, 0.3333, 0.4979], ["Si", 0.0, 0.6667, 0.4979], ["Si", 0.0, 0.1667, 0.4979], ["C", 0.1667, 0.6667, 0.4839], ["C", 0.3333, 0.0, 0.4839], ["C", 0.1667, 0.1667, 0.4839], ["C", 0.3333, 0.5, 0.4839], ["C", 0.5, 0.8333, 0.4839], ["C", 0.5, 0.3333, 0.4839], ["C", 0.6667, 0.6667, 0.4839], ["C", 0.8333, 0.0, 0.4839], ["C", 0.6667, 0.1667, 0.4839], ["C", 0.8333, 0.5, 0.4839], ["C", 0.0, 0.8333, 0.4839], ["C", 0.0, 0.3333, 0.4839], ["Si", 0.1667, 0.6667, 0.4418], ["Si", 0.3333, 0.0, 0.4418], ["Si", 0.1667, 0.1667, 0.4418], ["Si", 0.3333, 0.5, 0.4418], ["Si", 0.5, 0.8333, 0.4418], ["Si", 0.5, 0.3333, 0.4418], ["Si", 0.6667, 0.6667, 0.4418], ["Si", 0.8333, 0.0, 0.4418], ["Si", 0.6667, 0.1667, 0.4418], ["Si", 0.8333, 0.5, 0.4418], ["Si", 0.0, 0.8333, 0.4418], ["Si", 0.0, 0.3333, 0.4418], ["C", 1.0, 0.5, 0.428], ["C", 0.1667, 0.8333, 0.428], ["C", 0.0, 0.0, 0.428], ["C", 0.1667, 0.3333, 0.428], ["C", 0.3333, 0.6667, 0.428], ["C", 0.3333, 0.1667, 0.428], ["C", 0.5, 0.5, 0.428], ["C", 0.6667, 0.8333, 0.428], ["C", 0.5, 1.0, 0.428], ["C", 0.6667, 0.3333, 0.428], ["C", 0.8333, 0.6667, 0.428], ["C", 0.8333, 0.1667, 0.428], ["Si", 1.0, 0.5, 0.3858], ["Si", 0.1667, 0.8333, 0.3858], ["Si", 0.0, 0.0, 0.3858], ["Si", 0.1667, 0.3333, 0.3858], ["Si", 0.3333, 0.6667, 0.3858], ["Si", 0.3333, 0.1667, 0.3858], ["Si", 0.5, 0.5, 0.3858], ["Si", 0.6667, 0.8333, 0.3858], ["Si", 0.5, 1.0, 0.3858], ["Si", 0.6667, 0.3333, 0.3858], ["Si", 0.8333, 0.6667, 0.3858], ["Si", 0.8333, 0.1667, 0.3858], ["C", 0.1667, 0.6667, 0.3718], ["C", 0.3333, 0.0, 0.3718], ["C", 0.1667, 0.1667, 0.3718], ["C", 0.3333, 0.5, 0.3718], ["C", 0.5, 0.8333, 0.3718], ["C", 0.5, 0.3333, 0.3718], ["C", 0.6667, 0.6667, 0.3718], ["C", 0.8333, 0.0, 0.3718], ["C", 0.6667, 0.1667, 0.3718], ["C", 0.8333, 0.5, 0.3718], ["C", 0.0, 0.8333, 0.3718], ["C", 0.0, 0.3333, 0.3718], ["H", 0.1667, 0.6667, 0.348], ["H", 0.3333, 0.0, 0.348], ["H", 0.1667, 0.1667, 0.348], ["H", 0.3333, 0.5, 0.348], ["H", 0.5, 0.8333, 0.348], ["H", 0.5, 0.3333, 0.348], ["H", 0.6667, 0.6667, 0.348], ["H", 0.8333, 0.0, 0.348], ["H", 0.6667, 0.1667, 0.348], ["H", 0.8333, 0.5, 0.348], ["H", 0.0, 0.8333, 0.348], ["H", 0.0, 0.3333, 0.348], ["Si", 0.0032, 0.5051, 0.9986], ["Si", 0.156, 0.8323, 0.9981], ["Si", 0.9978, 0.0085, 0.9995], ["Si", 0.1655, 0.3388, 0.9996], ["Si", 0.3351, 0.6757, 0.9983], ["Si", 0.3288, 0.1699, 0.9983], ["Si", 0.4991, 0.5031, 0.9998], ["Si", 0.6626, 0.8389, 0.0013], ["Si", 0.4968, 0.0042, 0.9999], ["Si", 0.6661, 0.3388, 0.0002], ["Si", 0.8306, 0.6782, 0.0001], ["Si", 0.8301, 0.17, 0.0009], ["C", 0.1666, 0.6717, 0.0132], ["C", 0.3266, 0.0004, 0.0125], ["C", 0.165, 0.1719, 0.0139], ["C", 0.3331, 0.5065, 0.0132], ["C", 0.4972, 0.8387, 0.0145], ["C", 0.4972, 0.3351, 0.0137], ["C", 0.6638, 0.6708, 0.0151], ["C", 0.8315, 0.0043, 0.0146], ["C", 0.6641, 0.1709, 0.0146], ["C", 0.8353, 0.5088, 0.0124], ["C", 0.9978, 0.8408, 0.0141], ["C", 0.9978, 0.3378, 0.014], ["Si", 0.167, 0.6678, 0.0553], ["Si", 0.3317, 0.9997, 0.0551], ["Si", 0.1665, 0.1675, 0.0556], ["Si", 0.3334, 0.5015, 0.0554], ["Si", 0.4991, 0.8339, 0.056], ["Si", 0.4991, 0.3333, 0.0556], ["Si", 0.6662, 0.667, 0.0563], ["Si", 0.8334, 0.0007, 0.0562], ["Si", 0.666, 0.1672, 0.0561], ["Si", 0.834, 0.5018, 0.0552], ["Si", 0.9999, 0.8348, 0.0558], ["Si", 0.9998, 0.3343, 0.0558], ["C", 0.1667, 0.5, 0.0699], ["C", 0.3333, 0.8333, 0.0699], ["C", 0.1667, 1.0, 0.0699], ["C", 0.3333, 0.3333, 0.0699], ["C", 0.5, 0.6667, 0.0699], ["C", 0.5, 0.1667, 0.0699], ["C", 0.6667, 0.5, 0.0699], ["C", 0.8333, 0.8333, 0.0699], ["C", 0.6667, 1.0, 0.0699], ["C", 0.8333, 0.3333, 0.0699], ["C", 0.0, 0.6667, 0.0699], ["C", 0.0, 0.1667, 0.0699], ["Si", 0.1667, 0.5, 0.1121], ["Si", 0.3333, 0.8333, 0.1121], ["Si", 0.1667, 1.0, 0.1121], ["Si", 0.3333, 0.3333, 0.1121], ["Si", 0.5, 0.6667, 0.1121], ["Si", 0.5, 0.1667, 0.1121], ["Si", 0.6667, 0.5, 0.1121], ["Si", 0.8333, 0.8333, 0.1121], ["Si", 0.6667, 1.0, 0.1121], ["Si", 0.8333, 0.3333, 0.1121], ["Si", 0.0, 0.6667, 0.1121], ["Si", 0.0, 0.1667, 0.1121], ["C", 0.1667, 0.6667, 0.1261], ["C", 0.3333, 0.0, 0.1261], ["C", 0.1667, 0.1667, 0.1261], ["C", 0.3333, 0.5, 0.1261], ["C", 0.5, 0.8333, 0.1261], ["C", 0.5, 0.3333, 0.1261], ["C", 0.6667, 0.6667, 0.1261], ["C", 0.8333, 0.0, 0.1261], ["C", 0.6667, 0.1667, 0.1261], ["C", 0.8333, 0.5, 0.1261], ["C", 0.0, 0.8333, 0.1261], ["C", 0.0, 0.3333, 0.1261], ["Si", 0.1667, 0.6667, 0.1681], ["Si", 0.3333, 0.0, 0.1681], ["Si", 0.1667, 0.1667, 0.1681], ["Si", 0.3333, 0.5, 0.1681], ["Si", 0.5, 0.8333, 0.1681], ["Si", 0.5, 0.3333, 0.1681], ["Si", 0.6667, 0.6667, 0.1681], ["Si", 0.8333, 0.0, 0.1681], ["Si", 0.6667, 0.1667, 0.1681], ["Si", 0.8333, 0.5, 0.1681], ["Si", 0.0, 0.8333, 0.1681], ["Si", 0.0, 0.3333, 0.1681], ["C", 1.0, 0.5, 0.182], ["C", 0.1667, 0.8333, 0.182], ["C", 0.0, 0.0, 0.182], ["C", 0.1667, 0.3333, 0.182], ["C", 0.3333, 0.6667, 0.182], ["C", 0.3333, 0.1667, 0.182], ["C", 0.5, 0.5, 0.182], ["C", 0.6667, 0.8333, 0.182], ["C", 0.5, 1.0, 0.182], ["C", 0.6667, 0.3333, 0.182], ["C", 0.8333, 0.6667, 0.182], ["C", 0.8333, 0.1667, 0.182], ["Si", 1.0, 0.5, 0.2242], ["Si", 0.1667, 0.8333, 0.2242], ["Si", 0.0, 0.0, 0.2242], ["Si", 0.1667, 0.3333, 0.2242], ["Si", 0.3333, 0.6667, 0.2242], ["Si", 0.3333, 0.1667, 0.2242], ["Si", 0.5, 0.5, 0.2242], ["Si", 0.6667, 0.8333, 0.2242], ["Si", 0.5, 1.0, 0.2242], ["Si", 0.6667, 0.3333, 0.2242], ["Si", 0.8333, 0.6667, 0.2242], ["Si", 0.8333, 0.1667, 0.2242], ["C", 0.1667, 0.6667, 0.2382], ["C", 0.3333, 0.0, 0.2382], ["C", 0.1667, 0.1667, 0.2382], ["C", 0.3333, 0.5, 0.2382], ["C", 0.5, 0.8333, 0.2382], ["C", 0.5, 0.3333, 0.2382], ["C", 0.6667, 0.6667, 0.2382], ["C", 0.8333, 0.0, 0.2382], ["C", 0.6667, 0.1667, 0.2382], ["C", 0.8333, 0.5, 0.2382], ["C", 0.0, 0.8333, 0.2382], ["C", 0.0, 0.3333, 0.2382], ["H", 0.1667, 0.6667, 0.262], ["H", 0.3333, 0.0, 0.262], ["H", 0.1667, 0.1667, 0.262], ["H", 0.3333, 0.5, 0.262], ["H", 0.5, 0.8333, 0.262], ["H", 0.5, 0.3333, 0.262], ["H", 0.6667, 0.6667, 0.262], ["H", 0.8333, 0.0, 0.262], ["H", 0.6667, 0.1667, 0.262], ["H", 0.8333, 0.5, 0.262], ["H", 0.0, 0.8333, 0.262], ["H", 0.0, 0.3333, 0.262], ["O", 0.8507, 0.4822, 0.8586], ["O", 0.4292, 0.8284, 0.7149], ["Al", 0.7732, 0.8108, 0.6768], ["O", 0.8634, 0.2997, 0.7493], ["Al", 0.8262, 0.5164, 0.8178], ["Al", 0.7145, 0.835, 0.8891], ["O", 0.4052, 0.1262, 0.8009], ["O", 0.5822, 0.1265, 0.8611], ["O", 0.9148, 0.7205, 0.8079], ["O", 0.8209, 0.1562, 0.6468], ["Al", 0.9541, 0.9447, 0.723], ["Al", 0.1041, 0.827, 0.8285], ["O", 0.6465, 0.6514, 0.6991], ["Al", 0.2952, 0.1504, 0.9247], ["Sn", 0.5275, 0.0132, 0.8177], ["O", 0.8444, 0.9088, 0.9188], ["Al", 0.9515, 0.8736, 0.7821], ["Sn", 0.63, 0.1761, 0.9386], ["O", 0.6842, 0.5453, 0.83], ["Al", 0.4438, 0.4797, 0.8995], ["Sn", 0.9341, 0.1262, 0.8271], ["Sn", 0.5949, 0.4496, 0.6841], ["Al", 0.2032, 0.3107, 0.8688], ["O", 0.988, 0.2509, 0.9156], ["O", 0.6736, 0.3411, 0.9643], ["Sn", 0.3039, 0.6052, 0.7365], ["O", 0.5673, 0.1907, 0.7456], ["O", 0.8443, 0.6684, 0.6477], ["O", 0.3273, 0.934, 0.7513], ["Al", 0.2857, 0.1222, 0.8323], ["Al", 0.2996, 0.1331, 0.6811], ["O", 0.9898, 0.0112, 0.9629], ["O", 0.9701, 0.4878, 0.8039], ["Sn", 0.3961, 0.7329, 0.9191], ["O", 0.2385, 0.5741, 0.6941], ["O", 0.1099, 0.8061, 0.9623], ["O", 0.3399, 0.6861, 0.645], ["Al", 0.5632, 0.2729, 0.8802], ["O", 0.2439, 0.7895, 0.9116], ["O", 0.7772, 0.7464, 0.8665], ["O", 0.5785, 0.7077, 0.816], ["Al", 0.1755, 0.8776, 0.887], ["O", 0.0174, 0.5037, 0.6488], ["Al", 0.0023, 0.7348, 0.6715], ["O", 0.8227, 0.7087, 0.9639], ["O", 0.0294, 0.1084, 0.7447], ["O", 0.2878, 0.285, 0.9025], ["O", 0.2008, 0.3827, 0.7391], ["O", 0.6456, 0.123, 0.7007], ["O", 0.0769, 0.8934, 0.7506], ["O", 0.3533, 0.0104, 0.6934], ["O", 0.4609, 0.1614, 0.9123], ["O", 0.7513, 0.4247, 0.7003], ["O", 0.3287, 0.1623, 0.6443], ["Al", 0.2587, 0.0258, 0.7726], ["Al", 0.6607, 0.6591, 0.7391], ["Al", 0.1459, 0.6113, 0.7919], ["O", 0.5059, 0.9926, 0.6462], ["Sn", 0.3182, 0.8015, 0.6766], ["O", 0.5982, 0.4583, 0.8884], ["Al", 0.1004, 0.4307, 0.6735], ["O", 0.2061, 0.769, 0.8106], ["Al", 0.8515, 0.3059, 0.7901], ["O", 0.0364, 0.3144, 0.857], ["O", 0.5186, 0.4899, 0.6472], ["O", 0.5309, 0.8387, 0.8852], ["O", 0.441, 0.2655, 0.8506], ["O", 0.7637, 0.1556, 0.8157], ["Al", 0.7494, 0.7406, 0.8266], ["O", 0.7083, 0.356, 0.7959], ["O", 0.1622, 0.3422, 0.9642], ["Al", 0.0691, 0.6594, 0.9343], ["O", 0.1249, 0.7405, 0.6987], ["O", 0.1369, 0.636, 0.752], ["O", 0.7867, 0.0064, 0.8646], ["O", 0.8205, 0.1614, 0.9648], ["Al", 0.1581, 0.7954, 0.7362], ["O", 0.4983, 0.0075, 0.9638], ["Al", 0.646, 0.0285, 0.8794], ["O", 0.8397, 0.9787, 0.6967], ["Al", 0.2246, 0.2359, 0.7279], ["O", 0.6493, 0.2987, 0.6472], ["O", 0.1423, 0.9805, 0.9142], ["O", 0.6345, 0.4919, 0.7495], ["Sn", 0.5237, 0.3183, 0.774], ["O", 0.9993, 0.2574, 0.7896], ["O", 0.4985, 0.6469, 0.7528], ["Al", 0.8697, 0.0793, 0.9348], ["O", 0.2565, 0.9715, 0.8537], ["O", 0.9361, 0.6933, 0.9162], ["O", 0.652, 0.8313, 0.9653], ["O", 0.2994, 0.5186, 0.9149], ["O", 0.9947, 0.2801, 0.6965], ["O", 0.6758, 0.8221, 0.6465], ["Al", 0.847, 0.6317, 0.8794], ["O", 0.0275, 0.7561, 0.8641], ["Al", 0.452, 0.5898, 0.7914], ["Al", 0.01, 0.2614, 0.7487], ["O", 0.6995, 0.056, 0.917], ["O", 0.9875, 0.0127, 0.6462], ["O", 0.8644, 0.9263, 0.8104], ["O", 0.5179, 0.5181, 0.964], ["Sn", 0.9219, 0.3682, 0.8836], ["O", 0.5792, 0.6707, 0.9136], ["O", 0.1439, 0.3242, 0.6481], ["O", 0.1479, 0.1696, 0.8423], ["O", 0.3206, 0.1704, 0.9628], ["Al", 0.977, 0.8652, 0.9373], ["O", 0.3995, 0.3036, 0.7004], ["O", 0.1359, 0.1108, 0.6965], ["O", 0.3742, 0.4734, 0.8612], ["O", 0.134, 0.9805, 0.8035], ["O", 0.062, 0.5201, 0.9098], ["O", 0.9287, 0.8105, 0.6948], ["Al", 0.1198, 0.4167, 0.9342], ["O", 0.0261, 0.5129, 0.9622], ["O", 0.3336, 0.6914, 0.9619], ["O", 0.3142, 0.1959, 0.7557], ["O", 0.4361, 0.4172, 0.8009], ["O", 0.7334, 0.3098, 0.903], ["O", 0.8178, 0.8169, 0.7516], ["Al", 0.6538, 0.6821, 0.9494], ["Al", 0.9764, 0.1283, 0.6751], ["Al", 0.7291, 0.283, 0.7236], ["O", 0.1585, 0.8233, 0.6463], ["Al", 0.5, 0.4463, 0.8393], ["O", 0.2847, 0.5745, 0.7858], ["Al", 0.6609, 0.1464, 0.6626], ["Al", 0.4718, 0.0205, 0.7237]]}, "structure_after_r2scan": {"lattice_angstrom": [[9.228, 5.328, 0.0], [-9.228, 5.328, 0.0], [0.0, 0.0, 44.925]], "sites_fractional": [["Si", 0.0064, 0.4978, 0.6127], ["Si", 0.1688, 0.8303, 0.6096], ["Si", 0.0015, 0.0013, 0.6106], ["Si", 0.168, 0.3299, 0.6114], ["Si", 0.3385, 0.6674, 0.6092], ["Si", 0.3344, 0.1628, 0.6093], ["Si", 0.507, 0.4951, 0.6117], ["Si", 0.6726, 0.8287, 0.6115], ["Si", 0.5019, 0.9931, 0.6093], ["Si", 0.6646, 0.3254, 0.6108], ["Si", 0.8372, 0.6645, 0.6111], ["Si", 0.8358, 0.1621, 0.6097], ["C", 0.1675, 0.6631, 0.5958], ["C", 0.3351, 0.9951, 0.5958], ["C", 0.168, 0.1652, 0.5959], ["C", 0.337, 0.4966, 0.5977], ["C", 0.5057, 0.8301, 0.5955], ["C", 0.5017, 0.3287, 0.5957], ["C", 0.67, 0.6617, 0.5964], ["C", 0.834, 0.9966, 0.5956], ["C", 0.6677, 0.1622, 0.5959], ["C", 0.8353, 0.4952, 0.5983], ["C", 0.0017, 0.8322, 0.5967], ["C", 0.0015, 0.3311, 0.5966], ["Si", 0.1666, 0.6659, 0.5542], ["Si", 0.3338, 0.9992, 0.554], ["Si", 0.1669, 0.167, 0.5543], ["Si", 0.3344, 0.4994, 0.5549], ["Si", 0.5019, 0.8334, 0.554], ["Si", 0.5008, 0.3333, 0.5542], ["Si", 0.6676, 0.6663, 0.5545], ["Si", 0.8335, 0.9996, 0.5542], ["Si", 0.667, 0.1662, 0.5541], ["Si", 0.834, 0.4994, 0.5551], ["Si", 0.0003, 0.8336, 0.5545], ["Si", 0.0007, 0.3336, 0.5546], ["C", 0.1667, 0.5, 0.5401], ["C", 0.3333, 0.8333, 0.5401], ["C", 0.1667, 1.0, 0.5401], ["C", 0.3333, 0.3333, 0.5401], ["C", 0.5, 0.6667, 0.5401], ["C", 0.5, 0.1667, 0.5401], ["C", 0.6667, 0.5, 0.5401], ["C", 0.8333, 0.8333, 0.5401], ["C", 0.6667, 1.0, 0.5401], ["C", 0.8333, 0.3333, 0.5401], ["C", 0.0, 0.6667, 0.5401], ["C", 0.0, 0.1667, 0.5401], ["Si", 0.1667, 0.5, 0.4979], ["Si", 0.3333, 0.8333, 0.4979], ["Si", 0.1667, 1.0, 0.4979], ["Si", 0.3333, 0.3333, 0.4979], ["Si", 0.5, 0.6667, 0.4979], ["Si", 0.5, 0.1667, 0.4979], ["Si", 0.6667, 0.5, 0.4979], ["Si", 0.8333, 0.8333, 0.4979], ["Si", 0.6667, 1.0, 0.4979], ["Si", 0.8333, 0.3333, 0.4979], ["Si", 0.0, 0.6667, 0.4979], ["Si", 0.0, 0.1667, 0.4979], ["C", 0.1667, 0.6667, 0.4839], ["C", 0.3333, 0.0, 0.4839], ["C", 0.1667, 0.1667, 0.4839], ["C", 0.3333, 0.5, 0.4839], ["C", 0.5, 0.8333, 0.4839], ["C", 0.5, 0.3333, 0.4839], ["C", 0.6667, 0.6667, 0.4839], ["C", 0.8333, 0.0, 0.4839], ["C", 0.6667, 0.1667, 0.4839], ["C", 0.8333, 0.5, 0.4839], ["C", 0.0, 0.8333, 0.4839], ["C", 0.0, 0.3333, 0.4839], ["Si", 0.1667, 0.6667, 0.4418], ["Si", 0.3333, 0.0, 0.4418], ["Si", 0.1667, 0.1667, 0.4418], ["Si", 0.3333, 0.5, 0.4418], ["Si", 0.5, 0.8333, 0.4418], ["Si", 0.5, 0.3333, 0.4418], ["Si", 0.6667, 0.6667, 0.4418], ["Si", 0.8333, 0.0, 0.4418], ["Si", 0.6667, 0.1667, 0.4418], ["Si", 0.8333, 0.5, 0.4418], ["Si", 0.0, 0.8333, 0.4418], ["Si", 0.0, 0.3333, 0.4418], ["C", 1.0, 0.5, 0.428], ["C", 0.1667, 0.8333, 0.428], ["C", 0.0, 0.0, 0.428], ["C", 0.1667, 0.3333, 0.428], ["C", 0.3333, 0.6667, 0.428], ["C", 0.3333, 0.1667, 0.428], ["C", 0.5, 0.5, 0.428], ["C", 0.6667, 0.8333, 0.428], ["C", 0.5, 1.0, 0.428], ["C", 0.6667, 0.3333, 0.428], ["C", 0.8333, 0.6667, 0.428], ["C", 0.8333, 0.1667, 0.428], ["Si", 1.0, 0.5, 0.3858], ["Si", 0.1667, 0.8333, 0.3858], ["Si", 0.0, 0.0, 0.3858], ["Si", 0.1667, 0.3333, 0.3858], ["Si", 0.3333, 0.6667, 0.3858], ["Si", 0.3333, 0.1667, 0.3858], ["Si", 0.5, 0.5, 0.3858], ["Si", 0.6667, 0.8333, 0.3858], ["Si", 0.5, 1.0, 0.3858], ["Si", 0.6667, 0.3333, 0.3858], ["Si", 0.8333, 0.6667, 0.3858], ["Si", 0.8333, 0.1667, 0.3858], ["C", 0.1667, 0.6667, 0.3718], ["C", 0.3333, 0.0, 0.3718], ["C", 0.1667, 0.1667, 0.3718], ["C", 0.3333, 0.5, 0.3718], ["C", 0.5, 0.8333, 0.3718], ["C", 0.5, 0.3333, 0.3718], ["C", 0.6667, 0.6667, 0.3718], ["C", 0.8333, 0.0, 0.3718], ["C", 0.6667, 0.1667, 0.3718], ["C", 0.8333, 0.5, 0.3718], ["C", 0.0, 0.8333, 0.3718], ["C", 0.0, 0.3333, 0.3718], ["H", 0.1667, 0.6667, 0.348], ["H", 0.3333, 0.0, 0.348], ["H", 0.1667, 0.1667, 0.348], ["H", 0.3333, 0.5, 0.348], ["H", 0.5, 0.8333, 0.348], ["H", 0.5, 0.3333, 0.348], ["H", 0.6667, 0.6667, 0.348], ["H", 0.8333, 0.0, 0.348], ["H", 0.6667, 0.1667, 0.348], ["H", 0.8333, 0.5, 0.348], ["H", 0.0, 0.8333, 0.348], ["H", 0.0, 0.3333, 0.348], ["Si", 0.9992, 0.505, 0.9993], ["Si", 0.1576, 0.8321, 0.9981], ["Si", 0.9986, 0.0068, 0.9995], ["Si", 0.1663, 0.3389, 0.9996], ["Si", 0.3319, 0.6721, 0.9988], ["Si", 0.3299, 0.1694, 0.998], ["Si", 0.4996, 0.5018, 0.9998], ["Si", 0.6612, 0.8355, 0.0004], ["Si", 0.4974, 0.0023, 0.9993], ["Si", 0.6656, 0.3369, 0.9999], ["Si", 0.8319, 0.6754, 0.0003], ["Si", 0.8315, 0.1693, 0.0006], ["C", 0.1652, 0.6703, 0.0136], ["C", 0.3277, 0.9996, 0.0122], ["C", 0.165, 0.1706, 0.0136], ["C", 0.333, 0.5048, 0.0133], ["C", 0.4963, 0.836, 0.014], ["C", 0.4966, 0.3334, 0.0136], ["C", 0.664, 0.6693, 0.0148], ["C", 0.8303, 0.0015, 0.014], ["C", 0.6642, 0.1687, 0.0142], ["C", 0.8316, 0.5056, 0.0133], ["C", 0.9983, 0.8392, 0.014], ["C", 0.9977, 0.3366, 0.0138], ["Si", 0.1671, 0.6679, 0.0555], ["Si", 0.3322, 0.9998, 0.055], ["Si", 0.1669, 0.1676, 0.0555], ["Si", 0.3338, 0.5014, 0.0554], ["Si", 0.4993, 0.8338, 0.0558], ["Si", 0.4994, 0.3333, 0.0555], ["Si", 0.6666, 0.6673, 0.0561], ["Si", 0.8332, 0.0002, 0.0559], ["Si", 0.6664, 0.1671, 0.0558], ["Si", 0.8334, 0.5014, 0.0555], ["Si", 0.0003, 0.8348, 0.0558], ["Si", 0.0, 0.3343, 0.0557], ["C", 0.1667, 0.5, 0.0699], ["C", 0.3333, 0.8333, 0.0699], ["C", 0.1667, 1.0, 0.0699], ["C", 0.3333, 0.3333, 0.0699], ["C", 0.5, 0.6667, 0.0699], ["C", 0.5, 0.1667, 0.0699], ["C", 0.6667, 0.5, 0.0699], ["C", 0.8333, 0.8333, 0.0699], ["C", 0.6667, 1.0, 0.0699], ["C", 0.8333, 0.3333, 0.0699], ["C", 0.0, 0.6667, 0.0699], ["C", 0.0, 0.1667, 0.0699], ["Si", 0.1667, 0.5, 0.1121], ["Si", 0.3333, 0.8333, 0.1121], ["Si", 0.1667, 1.0, 0.1121], ["Si", 0.3333, 0.3333, 0.1121], ["Si", 0.5, 0.6667, 0.1121], ["Si", 0.5, 0.1667, 0.1121], ["Si", 0.6667, 0.5, 0.1121], ["Si", 0.8333, 0.8333, 0.1121], ["Si", 0.6667, 1.0, 0.1121], ["Si", 0.8333, 0.3333, 0.1121], ["Si", 0.0, 0.6667, 0.1121], ["Si", 0.0, 0.1667, 0.1121], ["C", 0.1667, 0.6667, 0.1261], ["C", 0.3333, 0.0, 0.1261], ["C", 0.1667, 0.1667, 0.1261], ["C", 0.3333, 0.5, 0.1261], ["C", 0.5, 0.8333, 0.1261], ["C", 0.5, 0.3333, 0.1261], ["C", 0.6667, 0.6667, 0.1261], ["C", 0.8333, 0.0, 0.1261], ["C", 0.6667, 0.1667, 0.1261], ["C", 0.8333, 0.5, 0.1261], ["C", 0.0, 0.8333, 0.1261], ["C", 0.0, 0.3333, 0.1261], ["Si", 0.1667, 0.6667, 0.1681], ["Si", 0.3333, 0.0, 0.1681], ["Si", 0.1667, 0.1667, 0.1681], ["Si", 0.3333, 0.5, 0.1681], ["Si", 0.5, 0.8333, 0.1681], ["Si", 0.5, 0.3333, 0.1681], ["Si", 0.6667, 0.6667, 0.1681], ["Si", 0.8333, 0.0, 0.1681], ["Si", 0.6667, 0.1667, 0.1681], ["Si", 0.8333, 0.5, 0.1681], ["Si", 0.0, 0.8333, 0.1681], ["Si", 0.0, 0.3333, 0.1681], ["C", 1.0, 0.5, 0.182], ["C", 0.1667, 0.8333, 0.182], ["C", 0.0, 0.0, 0.182], ["C", 0.1667, 0.3333, 0.182], ["C", 0.3333, 0.6667, 0.182], ["C", 0.3333, 0.1667, 0.182], ["C", 0.5, 0.5, 0.182], ["C", 0.6667, 0.8333, 0.182], ["C", 0.5, 1.0, 0.182], ["C", 0.6667, 0.3333, 0.182], ["C", 0.8333, 0.6667, 0.182], ["C", 0.8333, 0.1667, 0.182], ["Si", 1.0, 0.5, 0.2242], ["Si", 0.1667, 0.8333, 0.2242], ["Si", 0.0, 0.0, 0.2242], ["Si", 0.1667, 0.3333, 0.2242], ["Si", 0.3333, 0.6667, 0.2242], ["Si", 0.3333, 0.1667, 0.2242], ["Si", 0.5, 0.5, 0.2242], ["Si", 0.6667, 0.8333, 0.2242], ["Si", 0.5, 1.0, 0.2242], ["Si", 0.6667, 0.3333, 0.2242], ["Si", 0.8333, 0.6667, 0.2242], ["Si", 0.8333, 0.1667, 0.2242], ["C", 0.1667, 0.6667, 0.2382], ["C", 0.3333, 0.0, 0.2382], ["C", 0.1667, 0.1667, 0.2382], ["C", 0.3333, 0.5, 0.2382], ["C", 0.5, 0.8333, 0.2382], ["C", 0.5, 0.3333, 0.2382], ["C", 0.6667, 0.6667, 0.2382], ["C", 0.8333, 0.0, 0.2382], ["C", 0.6667, 0.1667, 0.2382], ["C", 0.8333, 0.5, 0.2382], ["C", 0.0, 0.8333, 0.2382], ["C", 0.0, 0.3333, 0.2382], ["H", 0.1667, 0.6667, 0.262], ["H", 0.3333, 0.0, 0.262], ["H", 0.1667, 0.1667, 0.262], ["H", 0.3333, 0.5, 0.262], ["H", 0.5, 0.8333, 0.262], ["H", 0.5, 0.3333, 0.262], ["H", 0.6667, 0.6667, 0.262], ["H", 0.8333, 0.0, 0.262], ["H", 0.6667, 0.1667, 0.262], ["H", 0.8333, 0.5, 0.262], ["H", 0.0, 0.8333, 0.262], ["H", 0.0, 0.3333, 0.262], ["O", 0.8722, 0.4786, 0.8589], ["O", 0.4458, 0.8221, 0.7139], ["Al", 0.7935, 0.8038, 0.6752], ["O", 0.882, 0.2915, 0.7493], ["Al", 0.848, 0.5113, 0.8176], ["Al", 0.7295, 0.8225, 0.889], ["O", 0.4274, 0.1147, 0.8006], ["O", 0.598, 0.1159, 0.8607], ["O", 0.9401, 0.7137, 0.8072], ["O", 0.8252, 0.1559, 0.6464], ["Al", 0.9715, 0.9382, 0.7224], ["Al", 0.1261, 0.8189, 0.8281], ["O", 0.667, 0.6429, 0.6983], ["Al", 0.3057, 0.1467, 0.9243], ["Sn", 0.5434, 0.014, 0.818], ["O", 0.8566, 0.9032, 0.9185], ["Al", 0.9721, 0.8654, 0.7813], ["Sn", 0.6435, 0.1723, 0.9391], ["O", 0.705, 0.5406, 0.8288], ["Al", 0.4604, 0.4785, 0.8978], ["Sn", 0.9461, 0.1135, 0.8274], ["Sn", 0.61, 0.4413, 0.6823], ["Al", 0.2181, 0.303, 0.8668], ["O", 0.0011, 0.238, 0.9147], ["O", 0.6699, 0.334, 0.9639], ["Sn", 0.3219, 0.5954, 0.7357], ["O", 0.5892, 0.1846, 0.7457], ["O", 0.8511, 0.6696, 0.6481], ["O", 0.3483, 0.926, 0.7513], ["Al", 0.2982, 0.1107, 0.8315], ["Al", 0.3126, 0.1264, 0.6811], ["O", 0.9922, 0.0091, 0.9627], ["O", 0.9903, 0.4799, 0.8037], ["Sn", 0.41, 0.737, 0.9215], ["O", 0.254, 0.5631, 0.6939], ["O", 0.1172, 0.8104, 0.9619], ["O", 0.3439, 0.6791, 0.6447], ["Al", 0.5727, 0.2608, 0.88], ["O", 0.2528, 0.7826, 0.9116], ["O", 0.7968, 0.7408, 0.8656], ["O", 0.5991, 0.7052, 0.8146], ["Al", 0.1891, 0.8733, 0.8872], ["O", 0.0237, 0.5057, 0.6495], ["Al", 0.0142, 0.7208, 0.6714], ["O", 0.8285, 0.7047, 0.9638], ["O", 0.0466, 0.0989, 0.7455], ["O", 0.2959, 0.283, 0.9023], ["O", 0.2156, 0.3724, 0.7392], ["O", 0.6596, 0.117, 0.7002], ["O", 0.0992, 0.8868, 0.7505], ["O", 0.3674, 0.005, 0.6938], ["O", 0.4706, 0.1551, 0.9121], ["O", 0.767, 0.4177, 0.6999], ["O", 0.3325, 0.1569, 0.6444], ["Al", 0.2789, 0.0179, 0.7719], ["Al", 0.6815, 0.6516, 0.7382], ["Al", 0.168, 0.6026, 0.7919], ["O", 0.5111, 0.9898, 0.6461], ["Sn", 0.3342, 0.7998, 0.6761], ["O", 0.6037, 0.4452, 0.8846], ["Al", 0.1087, 0.4263, 0.6736], ["O", 0.2309, 0.761, 0.8109], ["Al", 0.8676, 0.2981, 0.7897], ["O", 0.048, 0.3046, 0.857], ["O", 0.5258, 0.4864, 0.6472], ["O", 0.5447, 0.8284, 0.8867], ["O", 0.4538, 0.2507, 0.8495], ["O", 0.7707, 0.1358, 0.8128], ["Al", 0.7677, 0.734, 0.8259], ["O", 0.7275, 0.3479, 0.7967], ["O", 0.1678, 0.3435, 0.9641], ["Al", 0.0792, 0.6525, 0.9355], ["O", 0.1412, 0.73, 0.6985], ["O", 0.1586, 0.63, 0.7521], ["O", 0.7976, 0.9954, 0.8637], ["O", 0.8245, 0.1591, 0.9642], ["Al", 0.1784, 0.7876, 0.7357], ["O", 0.5024, 0.0018, 0.963], ["Al", 0.6594, 0.0171, 0.8799], ["O", 0.8547, 0.9693, 0.6969], ["Al", 0.243, 0.228, 0.7283], ["O", 0.6512, 0.2967, 0.6475], ["O", 0.1532, 0.9777, 0.9134], ["O", 0.6606, 0.489, 0.7504], ["Sn", 0.5464, 0.3135, 0.7737], ["O", 0.0133, 0.2471, 0.7907], ["O", 0.5157, 0.6343, 0.7516], ["Al", 0.8805, 0.0715, 0.9355], ["O", 0.2748, 0.964, 0.8537], ["O", 0.9515, 0.6896, 0.9156], ["O", 0.6481, 0.8209, 0.964], ["O", 0.3273, 0.5248, 0.9141], ["O", 0.0031, 0.2738, 0.6962], ["O", 0.6863, 0.8199, 0.6469], ["Al", 0.8713, 0.6312, 0.8786], ["O", 0.0473, 0.7509, 0.8634], ["Al", 0.4718, 0.5798, 0.7909], ["Al", 0.0274, 0.2516, 0.7497], ["O", 0.7108, 0.0505, 0.9172], ["O", 0.9923, 0.0086, 0.6463], ["O", 0.8865, 0.9178, 0.8101], ["O", 0.5195, 0.5146, 0.964], ["Sn", 0.9365, 0.3613, 0.8847], ["O", 0.605, 0.6588, 0.9121], ["O", 0.1485, 0.3216, 0.6475], ["O", 0.1607, 0.1583, 0.8416], ["O", 0.3228, 0.1681, 0.9624], ["Al", 0.9888, 0.8602, 0.9377], ["O", 0.417, 0.2964, 0.7004], ["O", 0.1505, 0.1052, 0.6969], ["O", 0.3883, 0.4636, 0.8595], ["O", 0.1573, 0.9736, 0.8032], ["O", 0.0785, 0.5081, 0.912], ["O", 0.9491, 0.8049, 0.6947], ["Al", 0.1499, 0.4014, 0.93], ["O", 0.007, 0.5174, 0.9637], ["O", 0.3225, 0.6813, 0.9621], ["O", 0.335, 0.1896, 0.756], ["O", 0.4587, 0.4094, 0.8011], ["O", 0.7438, 0.3019, 0.9026], ["O", 0.8381, 0.8087, 0.7512], ["Al", 0.6604, 0.6741, 0.9492], ["Al", 0.9862, 0.1226, 0.6756], ["Al", 0.7499, 0.2769, 0.723], ["O", 0.1664, 0.8211, 0.6464], ["Al", 0.5226, 0.4359, 0.8403], ["O", 0.3036, 0.5624, 0.7856], ["Al", 0.667, 0.1438, 0.6622], ["Al", 0.4906, 0.0148, 0.7235]]}, "definitions": "The barrier for holes is the channel's valence edge less the insulator's, and that for electrons is the insulator's conduction edge less the channel's. By our own rule, the glass's valence edge passes over one filled level for every 20 anions, which in oxides usually puts it 0.2 to 0.7 eV under the highest, and with nitrogen can put it further. Its conduction edge passes over up to as many empty levels that are spread over fewer than ten atoms.", "notes_on_the_results": {"why_null": "Most of this design's stacks have no gap, so charge can cross their interfaces and pin the line-up. The mean barriers are left null, as are those of each stack with no gap."}, "run_times": ["r²SCAN and HSE06 on the channel's crystal (8 atoms): 8 s on 16 vCPUs (Intel Xeon).", "melt, quench and vibrations of the glass with PET-MAD, 6 runs (117 atoms): 1,785 to 2,084 s each on 4 vCPUs (AMD EPYC, Intel Xeon).", "r²SCAN relaxation of the glass in the DFT code, 6 runs (117 atoms): 78 to 272 s each on 16 vCPUs (AMD EPYC).", "levels of the glass in the DFT code, once with HSE06 and twice with dielectric-dependent PBE0, 6 runs (117 atoms): 164 to 583 s each on 16 vCPUs (AMD EPYC, Intel Xeon).", "melt and quench of the insulator on the channel with PET-MAD, 10 runs (297 atoms): 1,209 to 7,583 s each on 16 vCPUs (AMD EPYC).", "r²SCAN relaxation of the stack in the DFT code, 10 runs (393 atoms): 218 to 491 s each on 16 vCPUs (AMD EPYC, Intel Xeon)."]}